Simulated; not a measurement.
{"material": "amorphous Zn₄₂Ga₃₀Sn₂₈ oxide", "nominal_atomic_percent": {"Ga": 12.35, "O": 58.85, "Sn": 11.52, "Zn": 17.28}, "how_its_cells_were_made": "The learned potential PET-MAD-S 1.6 cooled 6 melts of about 98 atoms (starting temperature 3200 to 3700 K) at 70 to 81 K/ps, with its pressure corrected to DFT's, to 45% of their starting temperature, and then to 300 K in a few ps. VASP, in r²SCAN+rVV10 without spin, then relaxed each glass's atoms and volume at 0 K. Springs kept the hot anions from pairing. So fast a quench leaves more disorder than a real glass has, and the composition may really crystallise or unmix.", "cell": "Number 4 of 5. One cell's values scatter about the glass's.", "atoms_in_the_cell": {"Ga": 12, "O": 59, "Sn": 12, "Zn": 17}, "structure": {"method": "A learned potential's quench, last relaxed in r²SCAN+rVV10 by our DFT code.", "cubic_cell_side_angstrom": 10.803, "positions_angstrom": {"Ga": [[7.75, 8.77, 6.57], [5.63, 3.06, 4.1], [4.87, 0.07, 4.27], [3.08, 10.13, 10.11], [8.22, 6.9, 0.45], [5.55, 10.71, 1.17], [5.14, 7.72, 10.63], [6.2, 3.84, 7.03], [2.3, 10.04, 5.71], [10.13, 7.66, 8.93], [3.02, 4.18, 9.83], [5.31, 3.32, 0.86]], "O": [[1.4, 5.91, 1.95], [8.2, 0.95, 9.18], [5.61, 10.54, 6.0], [6.39, 6.47, 0.33], [6.03, 3.92, 2.56], [2.38, 2.92, 8.63], [3.74, 10.03, 1.11], [3.84, 7.35, 1.1], [9.04, 7.56, 7.26], [3.46, 6.08, 6.59], [2.46, 4.02, 4.21], [2.21, 8.57, 9.68], [5.57, 4.46, 5.38], [8.54, 10.69, 6.41], [4.75, 1.6, 1.07], [0.51, 9.56, 5.54], [1.31, 8.7, 1.73], [9.89, 4.74, 6.78], [6.05, 10.37, 2.95], [9.84, 3.38, 9.73], [7.11, 3.54, 0.1], [2.04, 0.73, 10.54], [5.96, 9.37, 10.69], [8.59, 8.67, 0.65], [8.54, 2.4, 2.16], [10.24, 2.0, 4.67], [6.16, 6.69, 3.58], [4.29, 1.82, 4.08], [0.06, 3.84, 2.6], [8.71, 6.38, 9.49], [3.31, 9.89, 4.15], [2.5, 0.97, 6.2], [10.36, 1.41, 0.55], [7.92, 2.92, 6.84], [9.66, 10.74, 2.98], [4.15, 10.73, 8.72], [0.11, 6.86, 10.43], [5.39, 2.21, 7.24], [9.04, 5.43, 1.26], [3.18, 8.85, 6.84], [1.73, 1.84, 2.7], [0.09, 1.57, 8.04], [7.42, 0.46, 0.78], [3.58, 6.82, 3.91], [0.51, 6.41, 4.67], [2.55, 5.95, 9.64], [9.67, 9.43, 9.15], [4.8, 3.94, 9.92], [6.98, 1.78, 4.51], [6.02, 7.92, 6.29], [3.83, 4.46, 1.51], [8.7, 8.48, 4.99], [8.77, 5.1, 3.99], [4.64, 7.7, 8.83], [9.53, 7.55, 2.77], [0.74, 7.39, 7.57], [6.61, 5.34, 7.89], [1.63, 3.62, 0.22], [6.98, 9.44, 8.18]], "Sn": [[0.85, 2.13, 9.83], [8.47, 2.11, 0.05], [6.99, 1.18, 6.44], [5.04, 9.3, 7.6], [10.38, 5.79, 2.89], [10.47, 7.74, 5.81], [7.84, 9.9, 10.04], [10.45, 1.84, 2.63], [2.06, 3.96, 2.23], [1.87, 7.24, 0.45], [2.71, 7.25, 8.09], [5.05, 6.5, 5.26]], "Zn": [[7.89, 4.25, 2.4], [9.78, 3.11, 7.73], [10.21, 9.14, 1.92], [2.93, 0.98, 1.52], [2.28, 5.74, 5.01], [9.92, 0.07, 4.97], [7.9, 7.24, 3.72], [8.47, 5.66, 7.62], [6.43, 5.02, 9.76], [3.54, 1.62, 7.77], [4.74, 5.99, 2.36], [3.06, 8.65, 2.69], [10.15, 5.1, 10.42], [7.71, 0.65, 2.9], [9.37, 3.69, 5.19], [9.72, 0.15, 8.03], [2.44, 2.2, 4.76]]}}, "density": {"method": "The volume that VASP's r²SCAN+rVV10 gave after the learned potential's quench.", "known_error": "It was 4% from the measured density (root mean square) in 45 oxide glasses and dense films.", "g_per_cm3": 5.68}, "thermal_conductivity": {"method": "Calculated by the harmonic theory of Allen and Feldman, in r²SCAN+rVV10 without spin, by our plane-wave PAW DFT code. That relaxed the cell's atoms again at its volume, to 0.003 eV/Å, and found its force constants by perturbation theory, at 500 eV and Γ. They were interpolated to 4×4×4 wavevectors, with the long-ranged forces of the Born charges. A mode's diffusivity sums its couplings to the others by the heat flux, and we gave that sum's delta function a Gaussian's standard deviation of 1 meV, which is four spacings of the lower half of the modes. The modes have Bose–Einstein statistics, and the structure is frozen at every temperature. Anharmonicity, the long free paths of sound waves, any electrons' heat and a film's interfaces are left out.", "known_error": "It usually reads low, and it failed its check on films. For about 55 bulk oxide glasses at room temperature, it gave a median 0.8 of the measured value, and 0.65 to 1.1 for eight in ten. About a quarter of those were measured as diffusivities, which we multiplied by our own heat capacities. For 19 oxide and nitride films the median was 0.8 too, but that range was 0.5 to 1.6, and it predicted the changes between one laboratory's films no better than assuming none. In–Zn and In–Ga–Zn oxides read 0.45 to 0.75, and no oxide of Hf or Zr could be checked. Other temperatures are nearly unchecked, and the cold values can be much lower still, as Si₃N₄'s was at 100 K.", "at_300_k_w_per_m_k": 0.747, "along_x_y_and_z_at_300_k_w_per_m_k": [0.807, 0.732, 0.7], "by_temperature_w_per_m_k": {"100 K": 0.42, "150 K": 0.551, "200 K": 0.64, "250 K": 0.703, "300 K": 0.747, "400 K": 0.801, "500 K": 0.83, "600 K": 0.848}}, "dielectric_response": {"method": "Perturbation theory in r²SCAN+rVV10 by our DFT code, on a shifted 2×2×2 mesh, with the ions' part from the harmonic modes at Γ. One soft mode can dominate that part in a cell.", "known_error": "These weren't themselves checked against measurements. In 356 oxide cells both constants were a median 2% above those of a method in VASP, whose static constant erred by about 25% against measured oxides. That one was 1.6 to 1.8 times too high for five of nine films with much La or Zr, and only 0.4 to 0.6 of the four highest measured constants, those of Nb₂O₅, SrTa₂O₆, LaLuO₃ and a bismuth borate.", "electronic_dielectric_constant": 3.87, "static_dielectric_constant": 12.0, "mean_born_charges_e": {"Ga": 2.89, "O": -2.0, "Sn": 3.92, "Zn": 2.12}}, "notes_on_the_results": {"remarks": ["One melt gave no relaxation. The relaxation stalled."]}, "run_times": ["r²SCAN+rVV10 relaxation, perturbation theory with a field and Allen–Feldman sums in our DFT code (100 atoms): 700 s on 16 vCPUs (AMD EPYC)."]}